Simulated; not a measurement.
{"formula": "Ba4GaTaO8", "space_group": "Cmmm", "property": "band gap", "method": {"name": "HSE06, without phonons or spin–orbit coupling, but for the values that name the coupling", "program": "dft"}, "notes": ["The change that spin–orbit coupling makes to the gap is from HSE06 made self-consistent with it.", "Coordinates of k are in the reciprocal axes of the conventional cell."], "structure": {"cell": {"a": 5.76, "b": 13.257, "c": 5.75}, "sites": [["Ba", "4i", 0, 0.3527, 0], ["Ba", "4j", 0, 0.144, 0.5], ["Ga", "2a", 0, 0, 0], ["Ta", "2c", 0.5, 0, 0.5], ["O", "4i", 0, 0.1483, 0], ["O", "4j", 0, 0.348, 0.5], ["O", "8o", 0.2559, 0, 0.2557]], "relaxed_in": "r²SCAN", "starting_structure": "a calculated one, made by putting other elements into a structure from the Materials Project or the Crystallography Open Database and relaxing it with the learned potential PET-OMat"}, "values": {"band_gap_eV": 4.84, "gap_type": "direct", "valence_top_at": "zone-boundary point k = (0, 1, 0)", "conduction_bottom_at": "zone-boundary point k = (0, 1, 0)", "least_direct_gap_eV": 4.84, "band_gap_with_spin_orbit_eV": 4.8, "least_direct_gap_with_spin_orbit_eV": 4.8}, "ground_state": {"method": "r²SCAN", "program": "dft", "energy_above_hull_meV_per_atom": 0, "band_gap_eV": 3.81, "band_gap_with_spin_orbit_eV": 3.79, "magnetic_order": "none"}, "notes_on_the_results": {"on_the_method": {"known_error": "In our tests on 35 oxides of early transition metals to which it gave over 4 eV, HSE06's gap was always wider than the measured one, mostly an edge of absorption, by 1.0 eV on average."}}, "run_times": {"this_property": ["HSE06 single point with band energies, 2 runs (14 atoms): 14 s (3×3×3 k-mesh, bands at 1 k-point) and 21 s (36 k-points, bands at 5 k-points) on 16 vCPUs (AMD EPYC).", "HSE06+SOC single point with band energies (14 atoms, 3×3×3 k-mesh, bands at 1 k-point): 62 s on 16 vCPUs (AMD EPYC).", "Together these used 26 vCPU-minutes."]}}